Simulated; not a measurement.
{"property": "capture of carriers at a defect's level", "host": "β-Si₃N₄", "formula": "Si3N4", "space_group": "P6_3/m", "defect": "an interstitial Si", "symbol": "Si_i", "level": "(+1/0)", "series": ["Capture at the levels of Si_i in β-Si₃N₄", "Capture at the (+1/0) level of Si_i in β-Si₃N₄, alone and with a neighbouring defect", "Capture at the (+1/0) level of interstitials in β-Si₃N₄", "Capture at the (+1/0) level of interstitial Si, in several hosts"], "method": "Every value is calculated by DFT, and not measured, in our plane-wave PAW DFT code. Each is under its method's name: the screened hybrid HSE06; DD-r²SCAN, which is r²SCAN with a share of 1/ε∞ = 0.248 of unscreened exact exchange; the middle-range hybrid HISS; or plain r²SCAN, whose gap is too narrow. The cell has 168 sites, on r²SCAN's lattice, with one mean-value k-point and smooth cutoffs centred on 480 eV (HSE06 and HISS) and 510 eV (DD-r²SCAN and r²SCAN). Each charge's start came from a search of many sites, shapes and spins in r²SCAN and HSE06. HSE06 relaxed those starts. To find two states that a downhill path joins, one charge's structure is then given the other charge and relaxed. Each method relaxed both states at those spins, and followed each along the line through the minima, with closed shells kept unpolarised. Lower electronic states were searched for at both minima's structures, and not at the other points. The points take a looser SCF tolerance than the default, which moved a test's energy by under 0.2 meV. Where the carrier leaves its orbital on the defect, the difference of the two curves is extended as a straight line. Levels have Kumagai and Oba's correction (Phys. Rev. B 89, 195205), and count from that method's own band edges. The ions beyond the cell are added, as a second vibration that a point charge displaces, to the relaxation energies, Huang–Rhys factors, light, barriers and cross-sections. Cross-sections follow Alkauskas, Yan and Van de Walle (Phys. Rev. B 90, 075202), on each method's anharmonic curves. All take HSE06's electron–phonon coupling with the bands within 26 meV of the edge, uncorrected for the cell's charge, and a point charge's Sommerfeld factor at HSE06's harmonic mean mass. That analysis is by our own code. There is no spin–orbit coupling, dispersion term, vibrational entropy or narrowing of the gap by vibrations.", "lab_check": {"result": "This kind missed most of the marks that were set before it was compared with measurements. Only its levels passed. The figures are HSE06's, mostly for Si, Ge and GaN, and no gate oxide or silicon nitride was checked.", "levels": "Passed in HSE06 and DD-r²SCAN, and missed in the other two. 55 of 57 were found, and missed by 0.13 eV on average (10% of the gap), and by up to 0.67. DD-r²SCAN's missed by 0.13, HISS's by 0.18 and r²SCAN's by 0.28. Differences within a host missed by 0.14 eV, which is 90% of their mean size, though those over 0.2 eV had the right sign in 93% of pairs. The only three in oxides (Ga₂O₃ and ZnO) were all about 0.4 eV too shallow (34 to 71% of their depth). HSE06's gaps of GaN and AlN are 8% too narrow, and the other hybrids' 5 to 16% too wide. Oxides' gaps may be further off.", "relaxation_energies": "Missed. 20 were too large by 0.17 eV on average (53% of the measured mean), as an offset and not a factor, and the other hybrids' were larger still. In GaN about 0.07 eV of that comes from how the measured ones are defined. Changes within a host were good to 28%, and those over 0.1 eV had the right sign in 96% of pairs. Ten phonon energies were 37% too low, largely as they leave out the ions beyond the cell.", "light": "Missed. All 16 energies were too low, by 0.45 eV on average (17%; DD-r²SCAN's missed by 12% and HISS's by 11%) and by up to 1.3 in ZnO, though changes over 0.2 eV within a host all had the right sign. Ten widths in GaN were within 11% on average, but their order was unreliable.", "cross_sections": "Missed badly. 30 of 44 got a value. The 16 that release under three times their relaxation energy were off by a median factor of 10, and by up to 10⁵. The other 14 were off by a median factor of about 6,000, and by up to 10¹⁰ or more, nearly all too low, as were all 7 at attractive centres.", "barriers": "Missed. The cross-sections' own had a value for only 11, which missed by 0.02 eV on average, or as much as their size. Of the 16 classical barriers on the curves, 8 were under 0.1 eV, and the rest were 0.12 to 2.3 eV. So a high barrier or a small cross-section here doesn't show that the real capture is slow."}, "known_error": "A random sample, of 69 levels of 25 defects, was repeated in HSE06 in a cell about twice as large, at one k-point. In gaps over 2 eV the levels moved by 0.3% of the gap on average, the relaxation energies by 1.5% of their mean and the barriers by 5% of theirs. In narrower gaps those were 1.3%, 7% and 27%, the last mostly in a few cases. Cross-sections typically moved under twofold, but at worst by over 10⁵ (in Ge). By the later, fuller set of those repeats, about one in nine distances between the minima, and one in seven Huang–Rhys factors, moved by 10% or more. Searching 26 crossings in all coordinates changed their barriers by about 20% of their mean, and lowered 5 by over 0.1 eV. In a small cell, VASP's HSE06 repeated 172 sums of the two relaxation energies to 0.3% of their mean in the wider gaps, and to 0.5% in the narrower. In one more it ended in another electronic state, and was 55% higher. A barrier that rests on an extended curve is rough. Searching 47 defects again, with three times the random moves, found a state that was over 0.1 eV lower at 5 of their 154 stable charges (3%), all in oxides.", "definitions": "Q is the mass-weighted distance along the straight line from the higher charge's minimum (x = 0) to the lower's (x = 1). A charge's relaxation energy is its energy at the other's structure above its own minimum. Its phonon energy is from the cell's curvature along Q about that minimum, and its Huang–Rhys factor counts the phonons in its relaxation. A barrier on the curves is the least classical energy at which the two states meet, with the carrier at its band's edge. Tunnelling or a crossing off the line can make a real activation energy far lower, and a repulsive centre's field adds to it. Marcus's is (released − λ)²/4λ, for the mean relaxation energy λ, where the two are within twofold. A capture is inverted if it releases more than the final charge's relaxation energy. Light's energies are vertical ones, between the level and that band's edge. They're given where they lie in the gap and both charges keep the carrier on the defect, and don't show that it glows. A width is at half height, for a Gaussian. It takes one vibration along the line for all those in the cell, and so is narrower than they would give wherever soft and stiff ones both take part. A cross-section is for direct capture by many phonons alone, into one final structure, and is the coefficient over √(3kT/m), with the density-of-states mass. It leaves out capture through excited or hydrogen-like states, other vibrations, Auger capture and light, so a real one can be far larger. The carrier is taken to be in its band, though many oxides trap holes by themselves. A host's atom between the sites, with an empty site beside it, has sometimes just swung aside by about 1 Å, with its bonds whole. A small v is a vacancy.", "notes_with_values_in_HSE06_unless_they_name_another_method": ["Some of these results are doubtful; see the notes after them."], "band_gap_eV": {"HSE06": 5.77, "DD-r²SCAN": 6.95, "HISS": 6.62, "r²SCAN": 4.99}, "level_above_valence_band_eV": {"HSE06": 3.59, "DD-r²SCAN": 4.18, "HISS": 4.15, "r²SCAN": 2.97}, "distance_between_the_minima_u½Å": {"HSE06": 3.31, "DD-r²SCAN": 3.41, "HISS": 3.42, "r²SCAN": 3.32}, "longest_move_of_an_atom_Å": {"HSE06": 0.44, "DD-r²SCAN": 0.47, "HISS": 0.47, "r²SCAN": 0.45}, "part_of_each_relaxation_energy_from_ions_beyond_the_cell_eV": 0.21, "states": [{"charge": 1, "net_spin_μB": 1, "structure_in_HSE06": "One Si lies between the sites, with 6 N at 2.52 Å and 6 Si at 2.85 Å. Only an atom's twelve nearest neighbours are counted, and others may be as near as the last.", "relaxation_energy_eV": {"HSE06": 1.18, "DD-r²SCAN": 1.16, "HISS": 1.23, "r²SCAN": 1.11}, "phonon_energy_meV": {"HSE06": 34, "DD-r²SCAN": 34, "HISS": 35, "r²SCAN": 33}, "Huang_Rhys_factor": {"HSE06": 30.0, "DD-r²SCAN": 30.0, "HISS": 31.0, "r²SCAN": 29.0}}, {"charge": 0, "net_spin_μB": 0, "structure_in_HSE06": "One Si lies between the sites, with 3 N at 2.10 to 2.72 Å and 2 Si at 2.34 to 2.53 Å.", "relaxation_energy_eV": {"HSE06": 0.75, "DD-r²SCAN": 0.84, "HISS": 0.79, "r²SCAN": 0.8}, "phonon_energy_meV": {"HSE06": 39, "DD-r²SCAN": 41, "HISS": 41, "r²SCAN": 40}, "Huang_Rhys_factor": {"HSE06": 16.0, "DD-r²SCAN": 17.0, "HISS": 16.0, "r²SCAN": 16.0}}], "electron_capture": {"reaction": "Si_i(+1) + e⁻ → Si_i(0)", "centre": "attractive", "energy_released_eV": {"HSE06": 2.18, "DD-r²SCAN": 2.78, "HISS": 2.48, "r²SCAN": 2.02}, "barrier_on_the_curves_eV": {"DD-r²SCAN": "over 2.5", "HISS": "over 2.5"}, "Marcus's_barrier_eV": {"HSE06": 0.38, "DD-r²SCAN": 0.79, "HISS": 0.53, "r²SCAN": 0.3}, "emitted_light_eV": {"HSE06": 1.43, "DD-r²SCAN": 1.93, "HISS": 1.69, "r²SCAN": 1.23}, "its_width_at_0_K_eV": {"HSE06": 0.41, "DD-r²SCAN": 0.41, "HISS": 0.41, "r²SCAN": 0.41}, "absorbed_light_that_frees_the_carrier_eV": {"HSE06": 3.36, "DD-r²SCAN": 3.93, "HISS": 3.71, "r²SCAN": 3.13}, "doubts_on_the_cross_section": "With the coupling at Si_i(+1) instead, HSE06 gives 7.2e-22 cm². An attractive centre often captures much faster through its hydrogen-like states.", "direct_multiphonon_cross_section_at_300_K_cm²": {"HSE06": 3e-19, "DD-r²SCAN": 7e-23, "HISS": 5e-21, "r²SCAN": 5.6e-18}, "its_range_among_the_hybrids_in_decades": 3.6, "in_HSE06": {"coupling_eV_per_u½Å": 0.049, "coupling_taken_at": "Si_i(0)", "Sommerfeld_factor_at_300_K": 14.0, "coefficient_at_300_K_cm³_per_s": 4.1e-12, "cross_section_cm²": {"150 K": 4.5e-19, "450 K": 3.3e-19}, "its_activation_energy_near_300_K_eV": -0.01}}, "hole_capture": {"reaction": "Si_i(0) + h⁺ → Si_i(+1)", "centre": "neutral", "energy_released_eV": {"HSE06": 3.59, "DD-r²SCAN": 4.18, "HISS": 4.15, "r²SCAN": 2.97}, "barrier_rests_on_an_extended_curve_in": "HSE06, DD-r²SCAN and HISS", "barrier_on_the_curves_eV": {"HSE06": "over 2.5", "DD-r²SCAN": "over 2.5", "HISS": "over 2.5"}, "Marcus's_barrier_eV": {"HSE06": 1.77, "DD-r²SCAN": "over 2.5", "HISS": 2.44, "r²SCAN": 1.06}, "emitted_light_eV": {"HSE06": 2.41, "DD-r²SCAN": 3.02, "HISS": 2.92, "r²SCAN": 1.85}, "its_width_at_0_K_eV": {"HSE06": 0.51, "DD-r²SCAN": 0.51, "HISS": 0.51, "r²SCAN": 0.5}, "absorbed_light_that_frees_the_carrier_eV": {"HSE06": 4.34, "DD-r²SCAN": 5.02, "HISS": 4.94, "r²SCAN": 3.76}, "doubts_on_the_cross_section": "In HSE06 the capture releases over three times its relaxation energy, where one vibration gives far too little, and other routes usually take over.", "direct_multiphonon_cross_section_at_300_K_cm²": {"HSE06": "under 1e-24", "DD-r²SCAN": "under 1e-24", "HISS": "under 1e-24", "r²SCAN": 2.4e-23}, "in_HSE06": {"coupling_eV_per_u½Å": 0.01, "coupling_taken_at": "Si_i(+1)", "Sommerfeld_factor_at_300_K": 1.0}}, "agreement_between_methods": {"the_level_lies": {"in the gap's upper half": "HSE06, DD-r²SCAN, HISS and r²SCAN"}, "the_lower_barrier_on_the_curves_is": {"the electron's": "HSE06 and r²SCAN", "neither, within 0.05 eV or both too high": "DD-r²SCAN and HISS"}, "the_electron's_capture_is": {"inverted": "HSE06, DD-r²SCAN, HISS and r²SCAN"}, "the_hole's_capture_is": {"inverted": "HSE06, DD-r²SCAN, HISS and r²SCAN"}, "range_of_λ_among_the_hybrids_as_percent_of_its_mean": 4}, "atoms_in_HSE06": {"orbital_that_takes_the_carrier": "By Löwdin's projections at x = 0.5 and one k-point, which can make like atoms differ, it has 69% on Si1 (mostly p), and 2% on the half of the atoms that is furthest from the defect.", "bonds_and_near_distances_that_change_most_Å_from_+1_to_0": ["Si2–Si1 2.846 → 2.336", "N3–Si1 2.521 → 2.104", "N1–Si1 2.516 → 2.141", "Si2–N5 1.702 → 1.792", "N1–Si2 1.750 → 1.829", "Si3–N3 1.766 → 1.813"], "columns": "atom | place at x = 0, in Å from the defect's middle | move to x = 1, in Å | moments at x = 0 and 1, in μB | Bader charges likewise", "nearest_atoms": ["Si1 | 0.00 0.00 0.00 | -0.42 -0.10 -0.09 | 0.57 0.00 | 0.63 0.23", "N1 | -2.41 0.19 0.70 | 0.03 -0.03 0.05 | 0.02 0.00 | -2.36 -2.38", "N2 | -1.04 2.18 -0.71 | -0.08 0.27 -0.02 | 0.02 0.00 | -2.36 -2.37", "N3 | -1.37 -2.00 -0.71 | 0.04 0.10 0.02 | 0.02 0.00 | -2.37 -2.41", "Si2 | -2.48 1.17 -0.75 | 0.20 -0.06 -0.06 | 0.02 0.00 | 3.18 3.02", "N4 | -2.41 0.20 -2.18 | -0.14 -0.01 -0.10 | 0.01 0.00 | -2.39 -2.40", "Si3 | -2.21 -1.52 -2.19 | -0.02 0.03 -0.02 | 0.01 0.00 | 3.19 3.17", "N5 | -3.83 2.21 -0.73 | 0.08 -0.06 -0.01 | 0.00 0.00 | -2.39 -2.37"]}, "curves_in_HSE06": {"columns": "x | Q in u½Å | the cell's energy in eV above its own minimum, of Si_i(+1) | of Si_i(0). Brackets mark a point that the curve leaves out, as one charge's electrons are changing their state there or before it, and a dash one that wasn't obtained.", "points": ["-1.11 | -3.68 | 2.611 | 3.820", "-0.84 | -2.77 | 1.414 | 2.495", "-0.33 | -1.10 | 0.198 | 0.978", "0.00 | 0.00 | 0.000 | 0.547", "0.25 | 0.83 | 0.085 | 0.402", "0.50 | 1.65 | 0.288 | 0.267", "0.75 | 2.48 | 0.565 | 0.096", "1.00 | 3.31 | 0.975 | 0.000", "1.33 | 4.40 | 1.892 | 0.287", "1.46 | 4.85 | 2.429 | 0.620", "1.67 | 5.51 | 3.448 | 1.426", "1.86 | 6.16 | (4.736) | 2.627"]}, "host_crystal": {"primitive_cell_Å": ["0.0000 0.0000 -2.9061", "3.8027 -6.5865 0.0000", "-7.6055 0.0000 0.0000"], "supercell_matrix": [[0, 2, 1], [0, 1, -1], [-4, -1, 0]], "nearest_image_Å": 13.2, "means_over_directions_in_r²SCAN": {"optical_permittivity": 4.02, "static_permittivity": 7.75, "mean_longitudinal_optical_phonon_meV": 130}, "masses_of_one_band_and_valley_in_HSE06": {"electron": {"density_of_states": 0.71, "harmonic_mean": 0.47}, "hole": {"density_of_states": 1.0, "harmonic_mean": 0.96}}}, "notes_on_the_results": {"notes_with_values_in_HSE06_unless_they_name_another_method": ["In the search for starts Si_i(0) had another spin within 0.1 eV, so its spin is undecided.", "In DD-r²SCAN and HISS the bound on the electron's barrier holds only on this straight line. Two parabolas with the mean relaxation energy would cross at under half that height, so a bent path may be far lower."]}, "run_times": ["HSE06 relaxation and search for lower electronic states in our DFT code, 3 runs (169 atoms): 16 to 27 s each on one H200.", "HSE06 in our DFT code: both charges' relaxations, the points of both curves, and the searches for lower electronic states (169 atoms): 116 s on one H200.", "HSE06 relaxation of the perfect supercell, and band edges in the primitive cell, in our DFT code (168 atoms): 27 s on one H200.", "HSE06 electron–phonon couplings with the band edges in our DFT code (169 atoms): 89 s on one H200.", "DD-r²SCAN in our DFT code: both charges' relaxations, the points of both curves, and the searches for lower electronic states (169 atoms): 235 s on one H200.", "DD-r²SCAN relaxation of the perfect supercell, and band edges in the primitive cell, in our DFT code (168 atoms): 17 s on one H200.", "HISS in our DFT code: both charges' relaxations, the points of both curves, and the searches for lower electronic states (169 atoms): 178 s on one H200.", "HISS relaxation of the perfect supercell, and band edges in the primitive cell, in our DFT code (168 atoms): 37 s on one H200.", "r²SCAN in our DFT code: both charges' relaxations, the points of both curves, and the searches for lower electronic states (169 atoms): 693 s on 32 vCPUs (AMD EPYC).", "r²SCAN relaxation of the perfect supercell, and band edges in the primitive cell, in our DFT code (168 atoms): 12 s on 32 vCPUs (AMD EPYC)."]}